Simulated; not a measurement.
{"formula": "V5Sb", "space_group": "Cmmm", "property": "Mössbauer parameters", "of": {"nucleus": "121Sb"}, "method": {"name": "r²SCAN", "program": "dft", "known_error": "In our tests its isomer shifts missed 16 measured ones by 0.5 mm/s on average, and its quadrupole couplings missed 83 measured ones of various elements, three of them Sb's, by 10% in the median."}, "notes": ["The parameters are for atoms at rest. Velocities are for the γ ray of 37.13 keV. The coupling is eQVzz, for the ground level's tabulated quadrupole moment Q of −543 mb (Stone, IAEA, INDC(NDS)-0833, 2021).", "The hyperfine field rests on the calculated magnetic order, leaves out its orbital and dipolar parts, and isn't given as a value. At Sb in Pd₂MnSb it was 15% too large (Phys. Rev. C 13, OSTI 7362589).", "The isomer shift is against InSb, from the density at the nucleus by a straight line that is fitted to the measured shifts of 16 sites. In our tests that line put InSb itself at +0.47 mm/s, and not at zero. How well it ranks similar crystals hasn't been tested.", "Spin–orbit coupling is left out, which can move the gradients at and beside Sb. In our tests it moved some heavy elements' by next to nothing, and Bi's in Bi₂Se₃ by over half.", "The gradients are those of the magnetic state, whose order, uneven filling of the orbitals or slight distortion can give a site a gradient or an asymmetry that the structure's symmetry forbids."], "caution": "The crystal's structure or ground state is in some doubt; see the notes after the results.", "structure": {"cell": {"a": 4.269, "b": 12.481, "c": 3.265}, "sites": [["V", "2a", 0, 0, 0], ["V", "4i", 0, 0.322, 0], ["V", "4j", 0, 0.163, 0.5], ["Sb", "2c", 0.5, 0, 0.5]], "relaxed_in": "r²SCAN", "starting_structure": "a calculated one from the Alexandria database"}, "values": {"sites": {"Sb": {"isomer_shift_mm_per_s": 3.0, "quadrupole_coupling_mm_per_s": 1.83, "Vzz_1e21_V_per_m2": -4.17, "asymmetry": 0.53, "Vzz_axis": "along a", "contact_hyperfine_field_T": null}}}, "ground_state": {"method": "r²SCAN", "program": "dft", "energy_above_hull_meV_per_atom": 83, "magnetic_order": "ferrimagnetic", "kind_of_order_is_decided_in_this_method": false}, "notes_on_the_results": {"notes": ["At Sb the calculation gives a contact hyperfine field of −11.7 T, counted as positive along the crystal's net spin moment.", "By Löwdin's projections, Sb's valence shell holds 1.48 s and 3.79 p electrons, of which the p orbital along the axis of Vzz holds 1.30 electrons, and the two across it 1.24 each on average. These counts move charge from anions to cations, so they compare only between sites with like neighbours, and to about 0.03 electron. In our tests an imbalance of under 0.2 electron followed the gradient poorly. In a few test crystals an s electron was worth about −19 mm/s of shift, and a p electron +1.", "The remaining notes are on the crystal's structure and ground state.", "The magnetic order is undecided, since the lowest states are too close to rank with confidence. DFT often gives a metal weak moments that the real one lacks, so this one's may not be real."]}, "run_times": {"this_property": ["r²SCAN single point with electric field gradients, 2 runs (6 atoms, spin-polarised): 85 s (2,100 k-points) and 2.7 min (4,480 k-points) on 16 vCPUs (Intel Xeon).", "r²SCAN single point (6 atoms, 960 k-points, spin-polarised): 2.0 min on 4 vCPUs (Intel Xeon).", "Together these used 75 vCPU-minutes."]}}